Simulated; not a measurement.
{"formula": "PaIBr3", "space_group": "C2/m", "property": "refractive index and optical absorption", "method": {"name": "r²SCAN+rVV10 by independent particles, moved to HSE06's gap, without excitons, local fields, phonons or spin–orbit coupling", "program": "dft", "known_error": "We have no test on magnets, and in our tests on 54 other crystals with direct gaps over 1.2 eV, it missed the refractive index measured below the gap by 3% on average."}, "notes": ["Spin–orbit coupling, which is left out, splits a partly filled f shell, and may change the gap and this spectrum markedly.", "The onsets share the error of HSE06's gap. We have no test on such magnets, and in our tests on four magnetic dioxides of actinides HSE06 missed the measured gap by 0.3 eV on average.", "Coordinates of k are in the reciprocal axes of the conventional cell.", "The remaining notes are on the crystal's structure and ground state.", "Few compounds of Pa have been made, so a missing competing phase is likelier than usual.", "A partly filled 5f shell has several states in r²SCAN, and a calculation can end in one that is up to 0.1 eV per atom above the lowest, with another gap and another ranking of the magnetic orders. An order of the 5f electrons can distort a crystal far more here than it really does: in our tests it strained a cubic one by 3.5%.", "r²SCAN puts the filled 5f levels of protactinium too high and the empty ones too low, so the real gap may be much wider than r²SCAN's, as it was by 1.5 to 2 eV in our tests of three dioxides.", "With spin–orbit coupling a gap in r²SCAN+rVV10 is usually too narrow, so it needn't be nearer the real one than the gap without.", "r²SCAN+rVV10 can choose the wrong magnetic order, or give one to a crystal that really has none."], "caution": "Some of these results are doubtful; see the notes after them.", "structure": {"cell": {"a": 13.068, "b": 8.843, "c": 9.264, "beta": 134.27}, "sites": [["Pa", "4e", 0.25, 0.25, 0], ["I", "4i", 0.0186, 0, 0.7809], ["Br", "4i", 0.4493, 0, 0.1761], ["Br", "8j", 0.2322, 0.2579, 0.692]], "relaxed_in": "r²SCAN+rVV10", "starting_structure": "a calculated one from the Alexandria database"}, "values": {"refractive_index_at_long_wavelengths": 1.91, "electronic_permittivity": 3.63, "refractive_index_at_589_nm": 1.95, "refractive_index_at_589_nm_by_polarisation": {"nearly perpendicular to the bc plane": 1.89, "along b": 1.97, "at 4° from c": 2.0}, "birefringence_at_long_wavelengths": 0.099, "birefringence_at_589_nm": 0.111, "abbe_number": null, "onset_of_direct_absorption_at_1_per_μm_eV": 3.11, "onset_above_band_gap_eV": 0.4, "onset_of_direct_absorption_at_10_per_μm_eV": 5.06, "direct_absorption_at_589_nm_per_μm": 0, "efficiency_of_an_ideal_solar_cell_0.5_μm_thick_by_direct_absorption_percent": 1.3}, "ground_state": {"method": "r²SCAN+rVV10", "program": "dft", "energy_above_hull_meV_per_atom": 62, "magnetic_order": "antiferromagnetic", "kind_of_order_is_decided_in_this_method": false}, "notes_on_the_results": {"notes": ["Every transition is moved up by 1.83 eV, which makes the least direct gap 2.72 eV, as in HSE06. That is also its band gap.", "The transition across r²SCAN+rVV10's least direct gap, at the zone-boundary point k = (0.5, 0.5, 0), is forbidden or nearly so: its Kane energy 2|p|²/m is under 0.01 eV. No transition at that point up to 3.0 eV higher has a mean Kane energy of 1 eV.", "Direct absorption that is under 1 per μm, but can still matter in a thick piece, begins at the least direct gap of 2.72 eV.", "Some polarisation reaches 1 per μm at 3.09 eV, but from 3.33 to 3.68 eV none does, and only at 4.31 eV do they all. The first polarisation lies along c and the last at 29° from a, 76° apart. In between, the strongest absorption falls back to 0.10 per μm, at 3.65 eV.", "Up to 10 eV, the mean ε₂, smoothed by 0.1 eV, has peaks of 4.8 at 7.1 eV and 4.0 at 8.7 eV.", "The mean index rises by 0.0368 from 656 to 486 nm, for an Abbe number of 25.9, which doesn't count, since the crystal absorbs at or near those wavelengths.", "Sunlight (AM1.5G) offers 3.8 mA/cm² above the band gap of 2.72 eV, of which a film 500 nm thick on a mirror, with no reflection at its front, absorbs 0.6. With only the radiative loss of a perfect absorber with that gap, a film's efficiency would be 1.3%. That is as uncertain as the absorption near the edge.", "The shift exceeds the gap that it corrects, so the strength of the absorption near the edge is uncertain. Where that absorption is strong, the index is uncertain too, even at long wavelengths. In a magnet one shift for all transitions is crude, and those within an ion's own shell, which colour many such crystals, are missing. Local fields would lower the index and the absorption most for light polarised perpendicular to its chains. With Pa, spin–orbit coupling could lower the edge by anything from almost nothing to about 1.2 eV, and no value from this spectrum is corrected for that. If p, d or f levels of Pa and I form a band edge, spin–orbit coupling mixes them, which can brighten a weak or forbidden transition, though not one that parity forbids, and can shrink the spread between polarisations. r²SCAN+rVV10 misplaces the f levels of Pa, so the transitions from or to them are unreliable.", "A weaker band lies below the main absorption, and the onset at 1 per μm may be either's.", "The remaining notes are on the crystal's structure and ground state.", "The crystal's relaxation began in space group Imma with 10 atoms in the primitive cell, and didn't keep that symmetry.", "The ground state's moments on protactinium are the spins alone, without the orbital moments that spin–orbit coupling brings. The real moments on protactinium, and their order, may be quite different, or they may vanish.", "The magnetic order is undecided, since the lowest states are too close to rank with confidence.", "The gap depends on the order: in r²SCAN+rVV10 and on the same k-points, another state, with a net moment of 1.0 μB per formula unit, has a gap that is 0.17 eV narrower."]}, "run_times": {"this_property": ["HSE06 single point with band energies, 2 runs (10 atoms, 3×3×3 k-mesh, spin-polarised): 4.5 min (bands at 10 k-points) and 11 min (bands at 7 k-points) on 16 vCPUs.", "PBEsol+U single point, 2 runs (10 atoms, 2×2×2 k-mesh, spin-polarised): 22 s to 1.8 min each on 4 vCPUs (Intel Xeon).", "PBEsol+U search for the lowest filling of the orbitals (10 atoms, 2×2×2 k-mesh, spin-polarised, light settings): 2.7 min on 4 vCPUs (Intel Xeon).", "r²SCAN+rVV10 single point with independent-particle optics, 2 runs (10 atoms, 105 k-points, spin-polarised): 1.7 min (1 k-point for the optics, 42 empty bands) and 21 min (89 empty bands, k·p interpolation between the k-points) on 16 vCPUs (Intel Xeon).", "Together these used 11 vCPU-hours."]}}